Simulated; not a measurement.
{"formula": "K2MgBr3F", "space_group": "Immm", "property": "refractive index and optical absorption", "method": {"name": "r²SCAN+rVV10 by independent particles, moved to HSE06's gap, without excitons, local fields, phonons or spin–orbit coupling", "program": "dft", "known_error": "In our tests on 54 crystals with direct gaps over 1.2 eV, it missed the refractive index measured below the gap by 3% on average, while Abbe numbers were about a quarter too high, and absorption near the edge was often only half the measured."}, "notes": ["The onsets rest on HSE06's gap, which is too narrow in such halides, and leave out excitons, which lower a real edge and so take back part of that error. In our tests on five, that gap lay from 1.5 eV under the measured edge of absorption to 0.3 above it.", "The remaining notes are on the crystal's structure and ground state.", "The gap of a halide in r²SCAN+rVV10 is typically 25 to 35% too narrow, by our tests."], "structure": {"cell": {"a": 3.942, "b": 5.336, "c": 17.113}, "sites": [["K", "4i", 0, 0, 0.3496], ["Mg", "2a", 0, 0, 0], ["Br", "2d", 0.5, 0, 0.5], ["Br", "4i", 0, 0, 0.1604], ["F", "2b", 0, 0.5, 0.5]], "relaxed_in": "r²SCAN+rVV10", "starting_structure": "a calculated one from the Alexandria database"}, "values": {"refractive_index_at_long_wavelengths": 1.68, "electronic_permittivity": 2.83, "refractive_index_at_589_nm": 1.7, "refractive_index_at_589_nm_by_polarisation": {"along a": 1.66, "along b": 1.73, "along c": 1.73}, "birefringence_at_long_wavelengths": 0.066, "birefringence_at_589_nm": 0.071, "abbe_number": 42, "onset_of_direct_absorption_at_1_per_μm_eV": 5.91, "onset_above_band_gap_eV": 0.57, "onset_of_direct_absorption_at_10_per_μm_eV": 6.57, "direct_absorption_at_589_nm_per_μm": 0, "efficiency_of_an_ideal_solar_cell_0.5_μm_thick_by_direct_absorption_percent": 0.0}, "ground_state": {"method": "r²SCAN+rVV10", "program": "dft", "energy_above_hull_meV_per_atom": 59, "magnetic_order": "none"}, "notes_on_the_results": {"notes": ["Every transition is moved up by 0.58 eV, which makes the least direct gap 5.34 eV, as in HSE06. That is also its band gap.", "The transition across r²SCAN+rVV10's least direct gap, at Γ, is weak: its Kane energy 2|p|²/m is 0.93 eV, as a mean over polarisations (2.8 along a, 0.00 along b and 0.00 along c). The first transition at that point whose mean Kane energy is 1 eV or more lies 0.67 eV higher.", "Direct absorption that is under 1 per μm, but can still matter in a thick piece, begins at the least direct gap of 5.34 eV.", "Some polarisation reaches 1 per μm at 5.42 eV, and at 6.02 eV all of them do, a spread of 0.60 eV. By axis, it is first reached at 5.42 eV along a, 6.02 eV along b and 6.00 eV along c.", "Up to 12 eV, the mean ε₂, smoothed by 0.1 eV, has peaks of 4.7 at 8.4 eV and 4.6 at 10.1 eV."]}, "run_times": {"this_property": ["HSE06 single point with band energies (7 atoms, 40 k-points, bands at 2 k-points): 7 s on 16 vCPUs (Intel Xeon).", "r²SCAN+rVV10 single point with independent-particle optics (7 atoms, 96 k-points, 48-point k-mesh for the optics, 62 bands, k·p interpolation between the k-points): 51 s on 4 vCPUs (Intel Xeon).", "r²SCAN+rVV10 single point with independent-particle optics (7 atoms, 96 k-points, 1 k-point for the optics, 19 empty bands): 26 s on 4 vCPUs (Intel Xeon).", "Together these used 7.0 vCPU-minutes."]}}